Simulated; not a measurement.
{"formula": "Sr2Pd4GeSb3", "space_group": "P-4m2", "property": "plasma frequency and Fermi velocity", "method": {"name": "r²SCAN", "program": "The DFT code and BoltzTraP2 26.3.1", "known_error": "In our tests on 28 metals, its plasma frequencies missed the measured ones by 13% in the median and were mostly too high, most of all in the magnets Fe and FeSn, at 1.7 and 2.6 times the measured."}, "notes": ["BoltzTraP2 interpolated the bands from 594 irreducible k-points. The sums over the Fermi surface are at 300 K, without spin–orbit coupling. The plasma frequency is Drude's, unscreened. All electrons are taken to have one mean free path λ, which isn't calculated. Correlations that make electrons heavier are left out."], "structure": {"cell": {"a": 4.587, "c": 10.71}, "sites": [["Sr", "2g", 0, 0.5, 0.25], ["Pd", "1a", 0, 0, 0], ["Pd", "1b", 0.5, 0.5, 0], ["Pd", "2g", 0, 0.5, 0.6217], ["Ge", "1c", 0.5, 0.5, 0.5], ["Sb", "1d", 0, 0, 0.5], ["Sb", "2g", 0, 0.5, 0.8695]], "relaxed_in": "r²SCAN", "starting_structure": "a calculated one from the Alexandria database"}, "values": {"plasma_frequency_eV": 4.48, "rms_fermi_velocity_1e5_m_per_s": 5.83, "resistivity_times_mean_free_path_1e-16_ohm_m2": 15.1, "lowest_plasma_frequency_eV": 3.24, "highest_plasma_frequency_eV": 4.98, "resistivity_times_mean_free_path_along_best_axis_1e-16_ohm_m2": 12.5, "resistivity_times_mean_free_path_along_worst_axis_1e-16_ohm_m2": 25.8}, "ground_state": {"method": "r²SCAN", "program": "dft", "energy_above_hull_meV_per_atom": 6, "magnetic_order": "none"}, "notes_on_the_results": {"notes": ["The plasma frequency is 4.98 eV in the ab plane and 3.24 along c, with a root mean square of 4.48. On their own k-mesh, these sums have 0.51 states per eV and atom at the Fermi level.", "The resistivity times λ is 12.5 × 10⁻¹⁶ Ω m² in the ab plane and 25.8 along c, with a harmonic mean of 15.1."]}, "run_times": {"this_property": ["r²SCAN single point with band energies (10 atoms, 196 k-points, bands at 40 k-points): 20 s on 4 vCPUs (AMD EPYC).", "r²SCAN single point with band energies, 6 runs (10 atoms, 196 k-points): from 14 s (bands at 105 k-points) to 38 s (bands at 320 k-points) on 16 vCPUs (AMD EPYC), summing to 2.9 min.", "BoltzTraP2, band interpolation and Boltzmann transport, 4 runs (10 atoms, 6 bands): from 8 s (228 irreducible k-points) to 12 s (594 irreducible k-points) on 4 vCPUs (AMD EPYC), summing to 39 s.", "Together these used 50 vCPU-minutes."]}}